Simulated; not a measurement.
{"formula": "BaCeCu2Cl8", "space_group": "P-3", "property": "effective masses", "method": {"name": "r²SCAN+rVV10 without spin–orbit coupling or phonons, as the bare bands' conductivity masses, averaged over each edge's carriers at 300 K", "program": "The DFT code and BoltzTraP2 26.3.1"}, "notes": ["A carrier's mass is the harmonic mean over directions.", "The distance to the next band is the least at one k-point, among the states within 0.1 eV of the edge.", "A density-of-states mass gives the effective density of states at 300 K, and can lie under the conductivity mass where a band isn't parabolic.", "Values are capped at 50 mₑ. A heavier mass is only rough, and the interpolation's noise can make it far too light.", "Coordinates of k are in the reciprocal axes of the conventional cell.", "The remaining notes are on the crystal's structure and ground state.", "r²SCAN binds monovalent Cu in halides too weakly against divalent Cu and the metal, by 0.3 to 0.5 eV for each Cu atom in our tests against measurement. So it makes the real CuCl, CuBr and CuI unstable, and halides with less Cu too stable.", "r²SCAN+rVV10 puts Cu's and Ag's filled d levels too high, so such a compound's gap is typically 1 to 2 eV too narrow, and can close."], "caution": "Some of these results are doubtful; see the notes after them.", "structure": {"cell": {"a": 6.136, "c": 9.276}, "sites": [["Ba", "1a", 0, 0, 0], ["Ce", "1b", 0, 0, 0.5], ["Cu", "2d", "1/3", "2/3", 0.2326], ["Cl", "2d", "1/3", "2/3", 0.9933], ["Cl", "6g", 0.0174, 0.337, 0.6854]], "relaxed_in": "r²SCAN+rVV10", "starting_structure": "a calculated one from the Alexandria database"}, "values": {"electron_mass_mₑ": "over 50", "electron_masses_by_direction_mₑ": {"in the ab plane": "over 50", "along c": "over 50"}, "electron_density_of_states_mass_mₑ": 36, "effective_density_of_conduction_states_at_300_K_per_cm3": 5.3e+21, "conduction_bottom_at": "near k = (0.33, 0.33, 0.33)", "distance_to_the_next_conduction_band_eV": 0.06, "hole_mass_mₑ": 27, "hole_masses_by_direction_mₑ": {"in the ab plane": "over 50", "along c": 14}, "hole_density_of_states_mass_mₑ": 27, "effective_density_of_valence_states_at_300_K_per_cm3": 3.5e+21, "valence_top_at": "L", "distance_to_the_next_valence_band_eV": 0.0}, "ground_state": {"method": "r²SCAN+rVV10", "program": "dft", "energy_above_hull_meV_per_atom": 104, "magnetic_order": "none"}, "notes_on_the_results": {"notes": ["The conduction band comes within 0.02 eV of its bottom at L too.", "Electrons, whose edge lies at a point near k = (0.33, 0.33, 0.33): 470 mₑ in the ab plane and 7200 along c, with a harmonic mean of 680. Their band comes within 0.02 eV of that edge at L, where the gap counts as direct. Their density-of-states mass, with all bands and valleys, is 35.5 mₑ. At the edge's own wavevector, the next band lies 0.14 eV higher. Among the states within 0.1 eV of the edge, that vertical distance falls to about 0.06 eV.", "Holes, whose edge lies at L: 52 mₑ in the ab plane and 13.7 along c, with a harmonic mean of 26.9. Their density-of-states mass, with all bands and valleys, is 26.8 mₑ. At the edge's own wavevector, the next band lies 0.06 eV lower. Among the states within 0.1 eV of the edge, that vertical distance falls to zero.", "With spin–orbit coupling the conduction bottom is at Γ, so the electrons' masses may differ from these.", "The gap of these bands, 0.53 eV, is well under HSE06's with spin–orbit coupling, 1.31, so their edges may be other states than the real ones, or have other shapes.", "The conduction band may be cerium's 4f, which r²SCAN misplaces."], "on_the_method": {"known_error": "We have no test on bands as narrow as its electrons' and holes', whose masses depend strongly on the functional, and whose real carriers often hop as small polarons."}}, "run_times": {"this_property": ["r²SCAN+rVV10 single point with band energies, 5 runs (12 atoms, 81 k-points): from 16 s (bands at 51 k-points) to 34 s (bands at 320 k-points) on 16 vCPUs (Intel Xeon), summing to 2.1 min.", "r²SCAN+rVV10 single point with band energies (12 atoms, 81 k-points, bands at 2 k-points): 22 s on 4 vCPUs (Intel Xeon).", "BoltzTraP2, band interpolation and Boltzmann transport (12 atoms, 13 bands, 234 irreducible k-points): 9 s on 4 vCPUs (AMD EPYC).", "Together these used 36 vCPU-minutes."]}}